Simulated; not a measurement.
{"formula": "C16H11N3O2", "space_group": "P-1", "property": "spin–orbit splittings at the band edges", "method": {"name": "r²SCAN with spin–orbit coupling", "program": "dft", "known_error": "In our tests on 11 semiconductors with no atom heavier than tellurium, r²SCAN's split-off energies were typically 5% under the measured ones (in Carrier and Wei, arXiv:cond-mat/0403409), while its gaps are usually too narrow, and its spin splittings have had only one test against measurement (Sakano et al., arXiv:1205.3005)."}, "notes": ["The bands, and so the gap, were made self-consistent with spin–orbit coupling, with no atom moved.", "The crystal has an inversion, which with time reversal keeps every level twofold, so no band's spins are split.", "Coordinates of k are in the reciprocal axes of the conventional cell."], "caution": "The crystal's structure or ground state is in some doubt; see the notes after the results.", "structure": {"cell": {"a": 3.71, "b": 10.851, "c": 15.606, "alpha": 77.89, "beta": 85.62, "gamma": 88.96}, "sites": [["C", "2i", 0.0099, 0.1138, 0.3639], ["C", "2i", 0.0351, 0.1484, 0.0785], ["C", "2i", 0.0464, 0.2343, 0.2157], ["C", "2i", 0.0452, 0.8769, 0.7241], ["C", "2i", 0.0981, 0.8026, 0.0099], ["C", "2i", 0.1478, 0.2161, 0.3921], ["C", "2i", 0.1574, 0.6484, 0.9289], ["C", "2i", 0.1928, 0.3357, 0.2433], ["C", "2i", 0.2062, 0.6838, 0.0145], ["C", "2i", 0.2253, 0.3909, 0.6341], ["C", "2i", 0.2412, 0.3268, 0.3312], ["C", "2i", 0.2768, 0.3824, 0.7224], ["C", "2i", 0.3053, 0.2872, 0.596], ["C", "2i", 0.4188, 0.2727, 0.7712], ["C", "2i", 0.455, 0.1778, 0.6448], ["C", "2i", 0.4873, 0.8289, 0.2679], ["H", "2i", 0.061, 0.9718, 0.588], ["H", "2i", 0.0945, 0.8609, 0.0583], ["H", "2i", 0.117, 0.4753, 0.5938], ["H", "2i", 0.1617, 0.9547, 0.7457], ["H", "2i", 0.2085, 0.4613, 0.7532], ["H", "2i", 0.2725, 0.4201, 0.1959], ["H", "2i", 0.3157, 0.6171, 0.0676], ["H", "2i", 0.3582, 0.404, 0.3536], ["H", "2i", 0.3657, 0.9121, 0.2298], ["H", "2i", 0.4619, 0.2666, 0.8399], ["H", "2i", 0.4688, 0.8991, 0.3874], ["O", "2i", 0.1723, 0.047, 0.1052], ["O", "2i", 0.2297, 0.5486, 0.9085], ["N", "2i", 0.0136, 0.7547, 0.8743], ["N", "2i", 0.197, 0.1998, 0.4824], ["N", "2i", 0.2335, 0.3016, 0.5074]], "relaxed_in": "r²SCAN+rVV10", "starting_structure": "a measured one from the Crystallography Open Database"}, "values": {"r²SCAN_gap_without_the_coupling_eV": 1.1, "r²SCAN_gap_with_the_coupling_eV": 1.1, "valence_top_at": "Γ", "conduction_bottom_at": "zone-boundary point k = (0.5, 0.5, 0)", "valence_spin_splitting_meV": 0, "valence_spin_splitting_coefficient_α_eV_Å": 0, "conduction_spin_splitting_meV": 0, "conduction_spin_splitting_coefficient_α_eV_Å": 0}, "ground_state": {"method": "r²SCAN+rVV10", "program": "dft", "energy_above_hull_meV_per_atom": 285, "magnetic_order": "none"}, "notes_on_the_results": {"notes": ["Without the coupling, neither edge is a threefold level that lies clear of the other bands, so no split-off energy is given.", "The remaining notes are on the crystal's structure and ground state.", "Its volume ends 6% smaller than in the measured structure from which it began. The calculation leaves out thermal and zero-point expansion.", "In our tests on crystals of molecules, so narrow a gap in r²SCAN+rVV10 was typically 25 to 40% narrower than HSE06's, which may itself be too narrow."]}, "run_times": {"this_property": ["r²SCAN single point, 2 runs (64 atoms): 5 s (20 k-points) and 24 s (72 k-points) on 16 vCPUs.", "r²SCAN single point with band energies, 2 runs (64 atoms, 20 k-points): 10 s (bands at 45 k-points) and 14 s (bands at 71 k-points) on 16 vCPUs (AMD EPYC).", "r²SCAN+SOC single point with band energies (64 atoms, 20 k-points, with a search for the band edges over many further k-points): 34 s on 16 vCPUs (Intel Xeon).", "Together these used 23 vCPU-minutes."]}}